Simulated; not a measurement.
{"series": "Permittivity and gap: rutile TiO₂ with n times 2 La for Ti and 1 W for Ti, in the lowest arrangement found, stress-free", "what_changes": "the share", "about": "These values are gathered from the members' own records, and the series may have further members that aren't given here. A pair of members is compared in the methods that have both. The methods disagree on it if two put it in opposite orders, each by more than any stated margin, and it's otherwise too close to tell if one is within that margin. Signs are counted likewise. A percentage is null where the mean size is within the margin. Agreement between methods doesn't show that they're right.", "quantities": [{"quantity": "1000 over the mean static permittivity", "methods_and_checks": [{"for": ["n = 0"], "about": "DFT in VASP at 0 K, in small ordered cells, from structures that the learned potential PET-MAD proposed. Each functional has its own relaxations. A ferroelectric cell's permittivity is that of one frozen domain. So a dopant or strain that makes it more polar can lower it here, and yet raise it at room temperature, by bringing the Curie point nearer. No such permittivity has a check against measurements. Of the checks against measurements that bear on such cells, r²SCAN+rVV10 passed 1 and missed 2, as the members' records say. Undoped rutile TiO₂ is much too soft here. Its permittivity in r²SCAN+rVV10 is about 270 along a and 440 along c, against a measured 90 and 167 at room temperature, and 115 and 251 at 4 K (Samara and Peercy). So it probably turns polar too readily with strain or dopants. In PBEsol even the stress-free crystal distorts, by its vibration at (½, ½, ¼), which the real one doesn't."}, {"for": ["n = 1 in 16 formula units, Ti₁₃La₂WO₃₂", "n = 1 in 8 formula units, Ti₅La₂WO₁₆"], "about": "DFT in VASP at 0 K, in small ordered cells, from structures that the learned potential PET-MAD proposed. Each functional has its own relaxations. A ferroelectric cell's permittivity is that of one frozen domain. So a dopant or strain that makes it more polar can lower it here, and yet raise it at room temperature, by bringing the Curie point nearer. No such permittivity has a check against measurements. Of the checks against measurements that bear on such cells, r²SCAN+rVV10 passed 1 and missed 3, as the members' records say. It missed the check of changes with doping and alloying. A doped cell is one arrangement in one shape of cell, either of which can decide the sign of a change. Undoped rutile TiO₂ is much too soft here. Its permittivity in r²SCAN+rVV10 is about 270 along a and 440 along c, against a measured 90 and 167 at room temperature, and 115 and 251 at 4 K (Samara and Peercy). So it probably turns polar too readily with strain or dopants. In PBEsol even the stress-free crystal distorts, by its vibration at (½, ½, ¼), which the real one doesn't."}], "members": [{"member": "n = 0", "note": "Its own record lists a doubt.", "r²SCAN+rVV10": 3.1, "PBEsol": 2.1, "LDA": 4.1}, {"member": "n = 1 in 16 formula units, Ti₁₃La₂WO₃₂", "note": "As the cell repeats, its added La and W atoms form endless rows of sites under 4.7 Å apart, with the arrangement that is lowest in r²SCAN+rVV10 and the LDA. By formal charges, its ions' shifts give a polarisation in µC/cm² of 6.2 in r²SCAN+rVV10, 37.5 in PBEsol and 3.9 in the LDA. The rutile cell ends in another form in PBEsol than in r²SCAN+rVV10 and the LDA, so their values are for different structures, in which some distances differ by about 1.4 Å or more, even at one volume. Its own record lists a doubt.", "r²SCAN+rVV10": 12.3, "PBEsol": 18.1, "LDA": 12.7}, {"member": "n = 1 in 8 formula units, Ti₅La₂WO₁₆", "note": "As the cell repeats, its added La and W atoms form endless rows of sites under 4.7 Å apart. By formal charges, its ions' shifts give a polarisation in µC/cm² of 31.3 in r²SCAN+rVV10, 30.7 in PBEsol and 27.9 in the LDA. The rutile cell is at the edge of what counts as that phase, since in the LDA its bonds or its shape have changed by more than the search itself allowed. The rutile cell ends in another form in the LDA than in r²SCAN+rVV10 and PBEsol, so their values are for different structures, in which some distances differ by about 1.2 Å or more, even at one volume. Its own record lists a doubt.", "r²SCAN+rVV10": 37.1, "PBEsol": 36.7, "LDA": 31.9}], "agreement": {"margin": 0.5, "all methods": {"on_each_member's_sign": {"agree": 3, "disagree": 0}, "on_each_pair's_order": {"agree": 3, "disagree": 0}}, "PBEsol against r²SCAN+rVV10": {"on_each_member's_sign": {"agree": 3, "disagree": 0}, "on_each_pair's_order": {"agree": 3, "disagree": 0}, "mean_difference": 1.47, "mean_absolute_difference_as_percent_of_the_mean_size": 13.7, "mean_absolute_difference_in_changes_between_members_as_percent_of_their_mean_size": 20.0}, "LDA against r²SCAN+rVV10": {"on_each_member's_sign": {"agree": 3, "disagree": 0}, "on_each_pair's_order": {"agree": 3, "disagree": 0}, "mean_difference": -1.27, "mean_absolute_difference_as_percent_of_the_mean_size": 12.6, "mean_absolute_difference_in_changes_between_members_as_percent_of_their_mean_size": 18.2}}}, {"quantity": "the permittivity between fields of ±1 MV/cm along the most polarisable axis", "methods_and_checks": [{"for": ["n = 0"], "about": "DFT in VASP at 0 K, in small ordered cells, from structures that the learned potential PET-MAD proposed. Each functional has its own relaxations. Of the checks against measurements that bear on such cells, r²SCAN+rVV10 passed none and missed 1, as the members' records say."}, {"for": ["n = 1 in 16 formula units, Ti₁₃La₂WO₃₂", "n = 1 in 8 formula units, Ti₅La₂WO₁₆"], "about": "DFT in VASP at 0 K, in small ordered cells, from structures that the learned potential PET-MAD proposed. Each functional has its own relaxations. Of the checks against measurements that bear on such cells, r²SCAN+rVV10 passed none and missed 1, as the members' records say. A doped cell is one arrangement in one shape of cell, either of which can decide the sign of a change."}], "members": [{"member": "n = 0", "note": "Its own record lists a doubt.", "r²SCAN+rVV10": 304.0, "PBEsol": 415.0, "LDA": 272.0}, {"member": "n = 1 in 16 formula units, Ti₁₃La₂WO₃₂", "note": "As the cell repeats, its added La and W atoms form endless rows of sites under 4.7 Å apart, with the arrangement that is lowest in r²SCAN+rVV10 and the LDA. The rutile cell ends in another form in PBEsol than in r²SCAN+rVV10 and the LDA, so their values are for different structures, in which some distances differ by about 1.4 Å or more, even at one volume. Its own record lists a doubt.", "r²SCAN+rVV10": 87.4, "PBEsol": 57.2, "LDA": 86.1}, {"member": "n = 1 in 8 formula units, Ti₅La₂WO₁₆", "note": "As the cell repeats, its added La and W atoms form endless rows of sites under 4.7 Å apart. The rutile cell is at the edge of what counts as that phase, since in the LDA its bonds or its shape have changed by more than the search itself allowed. The rutile cell ends in another form in the LDA than in r²SCAN+rVV10 and PBEsol, so their values are for different structures, in which some distances differ by about 1.2 Å or more, even at one volume. Its own record lists a doubt.", "r²SCAN+rVV10": 30.4, "PBEsol": 30.5, "LDA": 40.7}], "agreement": {"margin": 8.2, "all methods": {"on_each_member's_sign": {"agree": 3, "disagree": 0}, "on_each_pair's_order": {"agree": 3, "disagree": 0}}, "PBEsol against r²SCAN+rVV10": {"on_each_member's_sign": {"agree": 3, "disagree": 0}, "on_each_pair's_order": {"agree": 3, "disagree": 0}, "mean_difference": 27.0, "mean_absolute_difference_as_percent_of_the_mean_size": 33.5, "mean_absolute_difference_in_changes_between_members_as_percent_of_their_mean_size": 51.6}, "LDA against r²SCAN+rVV10": {"on_each_member's_sign": {"agree": 3, "disagree": 0}, "on_each_pair's_order": {"agree": 3, "disagree": 0}, "mean_difference": -7.67, "mean_absolute_difference_as_percent_of_the_mean_size": 10.3, "mean_absolute_difference_in_changes_between_members_as_percent_of_their_mean_size": 15.5}}}, {"quantity": "the gap, in eV", "methods_and_checks": [{"for": ["n = 0"], "about": "DFT in VASP at 0 K, in small ordered cells, from structures that the learned potential PET-MAD proposed. Each functional has its own relaxations, but for the hybrids and any G₀W₀, which are on the r²SCAN+rVV10 structures. Of the checks against measurements that bear on such cells, HSE06 passed 1 and missed none, as the members' records say."}, {"for": ["n = 1 in 16 formula units, Ti₁₃La₂WO₃₂", "n = 1 in 8 formula units, Ti₅La₂WO₁₆"], "about": "DFT in VASP at 0 K, in small ordered cells, from structures that the learned potential PET-MAD proposed. Each functional has its own relaxations, but for the hybrids and any G₀W₀, which are on the r²SCAN+rVV10 structures. Of the checks against measurements that bear on such cells, HSE06 passed 1 and missed none, as the members' records say. A doped cell is one arrangement in one shape of cell, either of which can decide the sign of a change."}], "members": [{"member": "n = 0", "note": "Its own record lists a doubt.", "r²SCAN+rVV10": 2.21, "PBEsol": 1.87, "LDA": 1.84, "HSE06": 3.4, "dielectric-dependent hybrid": 3.0, "G₀W₀": 3.56}, {"member": "n = 1 in 16 formula units, Ti₁₃La₂WO₃₂", "note": "As the cell repeats, its added La and W atoms form endless rows of sites under 4.7 Å apart, with the arrangement that is lowest in r²SCAN+rVV10 and the LDA. The rutile cell ends in another form in PBEsol than in r²SCAN+rVV10 and the LDA, so their values are for different structures, in which some distances differ by about 1.4 Å or more, even at one volume. Its own record lists a doubt.", "r²SCAN+rVV10": 2.43, "PBEsol": 2.26, "LDA": 2.01, "HSE06": 3.52, "dielectric-dependent hybrid": 3.39}, {"member": "n = 1 in 8 formula units, Ti₅La₂WO₁₆", "note": "As the cell repeats, its added La and W atoms form endless rows of sites under 4.7 Å apart. The rutile cell is at the edge of what counts as that phase, since in the LDA its bonds or its shape have changed by more than the search itself allowed. The rutile cell ends in another form in the LDA than in r²SCAN+rVV10 and PBEsol, so their values are for different structures, in which some distances differ by about 1.2 Å or more, even at one volume. Its own record lists a doubt.", "r²SCAN+rVV10": 3.18, "PBEsol": 2.83, "LDA": 2.55, "HSE06": 4.29, "dielectric-dependent hybrid": 4.55}], "agreement": {"margin": 0.02, "all methods": {"on_each_member's_sign": {"agree": 3, "disagree": 0}, "on_each_pair's_order": {"agree": 3, "disagree": 0}}, "PBEsol against r²SCAN+rVV10": {"on_each_member's_sign": {"agree": 3, "disagree": 0}, "on_each_pair's_order": {"agree": 3, "disagree": 0}, "mean_difference": -0.287, "mean_absolute_difference_as_percent_of_the_mean_size": 11.0, "mean_absolute_difference_in_changes_between_members_as_percent_of_their_mean_size": 18.6}, "LDA against r²SCAN+rVV10": {"on_each_member's_sign": {"agree": 3, "disagree": 0}, "on_each_pair's_order": {"agree": 3, "disagree": 0}, "mean_difference": -0.473, "mean_absolute_difference_as_percent_of_the_mean_size": 18.2, "mean_absolute_difference_in_changes_between_members_as_percent_of_their_mean_size": 26.8}, "HSE06 against r²SCAN+rVV10": {"on_each_member's_sign": {"agree": 3, "disagree": 0}, "on_each_pair's_order": {"agree": 3, "disagree": 0}, "mean_difference": 1.13, "mean_absolute_difference_as_percent_of_the_mean_size": 43.4, "mean_absolute_difference_in_changes_between_members_as_percent_of_their_mean_size": 10.3}, "dielectric-dependent hybrid against r²SCAN+rVV10": {"on_each_member's_sign": {"agree": 3, "disagree": 0}, "on_each_pair's_order": {"agree": 3, "disagree": 0}, "mean_difference": 1.04, "mean_absolute_difference_as_percent_of_the_mean_size": 39.9, "mean_absolute_difference_in_changes_between_members_as_percent_of_their_mean_size": 59.8}}}]}